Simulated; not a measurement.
{"material": "amorphous Al₈₆Hf₁₄ oxide", "nominal_atomic_percent": {"Al": 33.46, "Hf": 5.45, "O": 61.09}, "how_its_cells_were_made": "The learned potential PET-MAD-S 1.6 cooled 6 melts of about 102 atoms (starting temperature 3000 to 3700 K) at 67 to 81 K/ps, with its pressure corrected to DFT's, to 45% of their starting temperature, and then to 300 K in a few ps. VASP, in r²SCAN+rVV10 without spin, then relaxed each glass's atoms and volume at 0 K. Springs kept the hot anions from pairing. So fast a quench leaves more disorder than a real glass has, and the composition may really crystallise or unmix.", "cell": "Number 2 of 6. One cell's values scatter about the glass's.", "atoms_in_the_cell": {"Al": 34, "Hf": 6, "O": 63}, "structure": {"method": "A learned potential's quench, last relaxed in r²SCAN+rVV10 by our DFT code.", "cubic_cell_side_angstrom": 10.372, "positions_angstrom": {"Al": [[6.38, 1.28, 3.89], [7.15, 4.15, 0.74], [7.88, 0.8, 7.75], [8.93, 2.53, 2.59], [5.78, 6.65, 4.33], [0.63, 1.18, 3.52], [5.57, 8.17, 2.15], [4.76, 4.22, 5.62], [5.02, 9.55, 5.51], [8.4, 6.97, 2.23], [1.97, 9.74, 5.66], [3.77, 7.15, 6.7], [4.28, 7.38, 9.71], [8.84, 5.98, 9.81], [4.16, 9.89, 8.12], [7.56, 3.96, 4.88], [1.74, 6.02, 5.59], [9.8, 4.55, 7.22], [8.19, 9.56, 5.01], [0.46, 8.35, 3.6], [10.36, 4.98, 3.23], [2.48, 3.37, 4.54], [6.35, 10.33, 10.31], [4.8, 4.38, 8.87], [1.82, 9.21, 0.52], [1.23, 6.98, 8.8], [10.06, 1.55, 6.34], [7.2, 3.81, 7.95], [8.14, 9.98, 2.02], [4.55, 5.68, 1.41], [2.84, 7.27, 2.76], [3.65, 1.66, 10.22], [4.54, 3.11, 2.43], [9.83, 7.72, 6.55]], "Hf": [[6.61, 8.12, 7.69], [9.23, 8.86, 9.72], [2.14, 2.36, 7.76], [1.95, 4.37, 0.35], [9.87, 1.64, 10.27], [3.3, 0.31, 2.88]], "O": [[3.27, 8.96, 6.83], [4.05, 3.85, 3.92], [5.34, 1.33, 10.34], [10.26, 6.01, 6.31], [8.27, 4.02, 6.45], [4.59, 6.56, 3.06], [2.17, 2.01, 3.51], [9.53, 1.23, 8.3], [4.95, 1.46, 2.88], [7.52, 9.68, 8.68], [3.11, 0.76, 8.66], [9.1, 9.37, 3.51], [3.17, 3.13, 6.17], [7.84, 7.18, 8.92], [5.31, 7.78, 5.63], [1.34, 0.81, 6.49], [2.11, 6.77, 7.21], [6.43, 4.34, 9.54], [3.97, 5.5, 9.98], [5.63, 9.98, 7.09], [10.22, 7.02, 10.11], [3.35, 2.95, 1.16], [1.25, 5.2, 9.07], [6.47, 10.01, 4.56], [10.23, 1.45, 1.98], [0.39, 10.03, 10.28], [9.94, 1.98, 4.59], [3.97, 8.8, 2.65], [6.93, 7.41, 3.17], [2.84, 0.26, 0.9], [5.52, 4.3, 7.26], [1.2, 2.55, 9.75], [9.83, 6.69, 3.25], [0.49, 4.29, 1.72], [0.36, 8.73, 5.47], [8.1, 8.16, 6.17], [5.32, 7.16, 0.75], [5.69, 4.29, 1.76], [8.86, 4.6, 8.73], [8.24, 0.3, 0.33], [6.97, 2.13, 8.12], [1.25, 4.64, 4.48], [8.43, 2.96, 0.89], [3.56, 3.16, 9.0], [8.74, 4.08, 3.52], [3.63, 10.35, 4.89], [1.46, 8.28, 1.99], [8.63, 8.38, 1.23], [2.54, 7.99, 9.73], [5.11, 9.08, 9.41], [8.57, 0.48, 6.15], [0.41, 3.14, 6.97], [1.94, 7.29, 4.29], [6.3, 5.17, 4.94], [3.65, 5.71, 5.67], [7.77, 1.23, 2.88], [6.39, 2.67, 4.88], [4.91, 7.0, 8.06], [8.07, 5.68, 1.02], [6.39, 9.61, 1.6], [1.42, 10.02, 3.79], [0.01, 8.26, 8.09], [2.76, 5.81, 1.7]]}}, "density": {"method": "The volume that VASP's r²SCAN+rVV10 gave after the learned potential's quench.", "known_error": "It was 4% from the measured density (root mean square) in 45 oxide glasses and dense films.", "g_per_cm3": 4.46}, "thermal_conductivity": {"method": "Calculated by the harmonic theory of Allen and Feldman, in r²SCAN+rVV10 without spin, by our plane-wave PAW DFT code. That relaxed the cell's atoms again at its volume, to 0.003 eV/Å, and found its force constants by perturbation theory, at 500 eV and Γ. They were interpolated to 4×4×4 wavevectors, with the long-ranged forces of the Born charges. A mode's diffusivity sums its couplings to the others by the heat flux, and we gave that sum's delta function a Gaussian's standard deviation of 1.4 meV, which is four spacings of the lower half of the modes. The modes have Bose–Einstein statistics, and the structure is frozen at every temperature. Anharmonicity, the long free paths of sound waves, any electrons' heat and a film's interfaces are left out.", "known_error": "It usually reads low, and it failed its check on films. For about 55 bulk oxide glasses at room temperature, it gave a median 0.8 of the measured value, and 0.65 to 1.1 for eight in ten. About a quarter of those were measured as diffusivities, which we multiplied by our own heat capacities. For 19 oxide and nitride films the median was 0.8 too, but that range was 0.5 to 1.6, and it predicted the changes between one laboratory's films no better than assuming none. In–Zn and In–Ga–Zn oxides read 0.45 to 0.75, and no oxide of Hf or Zr could be checked. Other temperatures are nearly unchecked, and the cold values can be much lower still, as Si₃N₄'s was at 100 K.", "at_300_k_w_per_m_k": 1.23, "along_x_y_and_z_at_300_k_w_per_m_k": [1.26, 1.19, 1.24], "by_temperature_w_per_m_k": {"100 K": 0.449, "150 K": 0.724, "200 K": 0.942, "250 K": 1.11, "300 K": 1.23, "400 K": 1.38, "500 K": 1.47, "600 K": 1.53}}, "dielectric_response": {"method": "Perturbation theory in r²SCAN+rVV10 by our DFT code, on a shifted 2×2×2 mesh, with the ions' part from the harmonic modes at Γ. One soft mode can dominate that part in a cell.", "known_error": "These weren't themselves checked against measurements. In 356 oxide cells both constants were a median 2% above those of a method in VASP, whose static constant erred by about 25% against measured oxides. That one was 1.6 to 1.8 times too high for five of nine films with much La or Zr, and only 0.4 to 0.6 of the four highest measured constants, those of Nb₂O₅, SrTa₂O₆, LaLuO₃ and a bismuth borate.", "electronic_dielectric_constant": 3.13, "static_dielectric_constant": 10.4, "mean_born_charges_e": {"Al": 2.84, "Hf": 4.58, "O": -1.97}}, "run_times": ["r²SCAN+rVV10 relaxation, perturbation theory with a field and Allen–Feldman sums in our DFT code (103 atoms): 450 s on 16 vCPUs (AMD EPYC)."]}